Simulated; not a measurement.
{"formula": "Nb2VSb", "space_group": "Ama2", "property": "magnetic moments under pressure", "method": {"name": "r²SCAN, from cells of slightly less and more volume with the shape and atoms relaxed, at 0 K", "program": "dft", "known_error": "In our tests of r²SCAN on three strongly magnetic metals, the net moment's fall with pressure was within 12% of the measured one in two of them, but three times too small in YFe₂, and in 29 crystals whose d ln m/d ln V was 1 or more, another meta-GGA found no magnetic order in half, and typically differed by a factor of two in the rest."}, "notes": ["The values leave out spin–orbit coupling."], "caution": "The crystal's structure or ground state is in some doubt; see the notes after the results.", "values": {"log_moment_slope_with_log_volume": null, "hydrostatic_bulk_modulus_GPa": 167}, "structure": {"cell": {"a": 5.205, "b": 7.274, "c": 7.311}, "sites": [["Nb", "4a", 0, 0, 0], ["Nb", "4b", 0.25, 0.1236, 0.3702], ["V", "4b", 0.25, 0.3714, 0.1196], ["Sb", "4b", 0.25, 0.2413, 0.7458]], "relaxed_in": "r²SCAN", "starting_structure": "a calculated one from the Open Quantum Materials Database"}, "ground_state": {"method": "r²SCAN", "program": "dft", "energy_above_hull_meV_per_atom": 46, "magnetic_order": "antiferromagnetic", "kind_of_order_is_decided_in_this_method": false}, "notes_on_the_results": {"notes": ["With 2% less and more volume (steps of 0.02 in ln V), and the shape and atoms relaxed, in the same magnetic order, the pressure changes by +3.54 and −3.13 GPa, which is a bulk modulus of 167 GPa. Each 1% of volume changes a by 0.34%, b by 0.35% and c by 0.32%.", "The moments are lost when squeezed, so no slope is given. From the squeezed cell to the stretched one, the integral of the spin density's size is 0.000, 0.138 and 0.228 μB per atom.", "The remaining notes are on the crystal's structure and ground state.", "The magnetic order is undecided, since the lowest states are too close to rank with confidence. Only some starts reach its moments, and DFT often gives such a metal moments that the real one lacks, so this one's may not be real."]}, "run_times": {"this_property": ["r²SCAN relaxation in a fixed cell, 7 runs (8 atoms, 640 k-points, spin-polarised): from 82 s (4 steps) to 3.4 min (3 steps) on 16 vCPUs, summing to 17 min."]}}